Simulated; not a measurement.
{"formula": "Cd4TeSe3", "space_group": "R3m", "property": "refractive index and optical absorption", "method": {"name": "r²SCAN+rVV10 by independent particles, moved to HSE06's gap, without excitons, local fields, phonons or spin–orbit coupling", "program": "dft", "known_error": "In our tests on 54 crystals with direct gaps over 1.2 eV, it missed the refractive index measured below the gap by 3% on average, while Abbe numbers were about a quarter too high, and absorption near the edge was often only half the measured."}, "notes": ["If p, d or f levels of Te form a band edge, spin–orbit coupling mixes them, which can shrink the spread between polarisations.", "The remaining notes are on the crystal's structure and ground state.", "The ground state's two gaps alone don't show whether spin–orbit coupling has inverted the bands.", "With spin–orbit coupling a gap in r²SCAN+rVV10 is usually too narrow, unless the bands are inverted, so it needn't be nearer the real one than the gap without."], "caution": "Some of these results are doubtful; see the notes after them.", "values": {"refractive_index_at_long_wavelengths": 2.57, "electronic_permittivity": 6.61, "refractive_index_at_589_nm": 2.77, "refractive_index_at_589_nm_by_polarisation": {"across c": 2.77, "along c": 2.75}, "birefringence_at_long_wavelengths": 0.0, "birefringence_at_589_nm": 0.018, "abbe_number": null, "onset_of_direct_absorption_at_1_per_μm_eV": 1.1, "onset_above_band_gap_eV": 0.19, "onset_of_direct_absorption_at_10_per_μm_eV": 2.95, "direct_absorption_at_589_nm_per_μm": 5.3, "efficiency_of_an_ideal_solar_cell_0.5_μm_thick_by_direct_absorption_percent": 24.3}, "structure": {"cell": {"a": 4.388, "c": 42.991}, "sites": [["Cd", "3a", 0, 0, 0], ["Cd", "3a", 0, 0, 0.2419], ["Cd", "3a", 0, 0, 0.4943], ["Cd", "3a", 0, 0, 0.747], ["Te", "3a", 0, 0, 0.3074], ["Se", "3a", 0, 0, 0.0612], ["Se", "3a", 0, 0, 0.5559], ["Se", "3a", 0, 0, 0.8085]], "relaxed_in": "r²SCAN+rVV10", "starting_structure": "a calculated one from the Alexandria database"}, "ground_state": {"method": "r²SCAN+rVV10", "program": "dft", "energy_above_hull_meV_per_atom": 14, "magnetic_order": "none"}, "notes_on_the_results": {"notes": ["Every transition is moved up by 0.44 eV, which makes the least direct gap 0.91 eV, as in HSE06. That is also its band gap.", "The transition across r²SCAN+rVV10's least direct gap, at Γ, is allowed: its Kane energy 2|p|²/m is 1.84 eV, as a mean over polarisations (2.8 across c and 0.00 along c). That is summed over the 2 transitions within about 0.03 eV of the lowest.", "Some polarisation reaches 1 per μm at 0.98 eV, and at 1.43 eV all of them do, a spread of 0.45 eV. By axis, it is first reached at 0.98 eV across c and 1.43 eV along c.", "Up to 8 eV, the mean ε₂, smoothed, has peaks of 12 at 5.8 eV and 7.2 at 7.3 eV.", "Light of 589 nm lies above the direct gap, so the index there is the real part of a complex one, which we haven't tested and which can change fast with the wavelength. The mean index rises by 0.0150 from 656 to 486 nm, for an Abbe number of 117.8, which doesn't count, since the crystal absorbs at or near those wavelengths.", "Sunlight (AM1.5G) offers 52.1 mA/cm² above the band gap of 0.91 eV, of which a film 500 nm thick on a mirror, with no reflection at its front, absorbs 42.5. With only the radiative loss of a perfect absorber with that gap, a film's efficiency would be 24.3%.", "Spin–orbit coupling, which is left out, narrows the least direct gap by 0.29 eV, and may move the onsets by as much. The absorption at 589 nm could then be much stronger. A solar cell's efficiency could be far from this one.", "The onsets share the error of HSE06's gap. In our tests on 27 semiconductors to which it gave under 1 eV, HSE06 missed the measured gap by 0.2 eV on average.", "The remaining notes are on the crystal's structure and ground state.", "Another structure of this formula, one from the Materials Project in space group Pmm2, lies 6 meV per atom below the crystal.", "In r²SCAN+rVV10, a gap as narrow as this crystal's is often half the real one, or less."]}, "run_times": {"this_property": ["HSE06 single point (8 atoms, 100 k-points): 27 s on 16 vCPUs (AMD EPYC).", "r²SCAN+rVV10 single point with independent-particle optics, 2 runs (8 atoms, 128 k-points): 33 s (1 k-point for the optics, 11 empty bands) and 9.9 min (43 empty bands) on 4 vCPUs (AMD EPYC).", "Together these used 49 vCPU-minutes."]}}